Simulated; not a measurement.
{"formula": "LiTlZrF6", "space_group": "P-31c", "property": "electric field gradients and quadrupole couplings", "method": {"name": "r²SCAN", "program": "dft", "known_error": "In our tests on 74 crystals, 83 quadrupole couplings of various elements lay typically 10% from the measured ones, and within 25% four times in five, though small ones can be far off."}, "notes": ["The gradients are for atoms at rest. Vzz is the tensor's principal value of largest size. A coupling is the size of eQVzz/h, for the isotope's tabulated quadrupole moment Q (Stone, IAEA, INDC(NDS)-0833, 2021).", "Spin–orbit coupling is left out, which can move the gradients at and beside Tl. In our tests it moved some heavy elements' by next to nothing, and Bi's in Bi₂Se₃ by over half.", "We haven't compared a gradient at Tl with measurement, so the known error doesn't cover it.", "The remaining notes are on the crystal's structure and ground state.", "The gap of a halide in r²SCAN is typically 25 to 35% too narrow, by our tests.", "With spin–orbit coupling a gap in r²SCAN is usually too narrow, so it needn't be nearer the real one than the gap without."], "values": {"sites": {"Li": {"Vzz_1e21_V_per_m2": -0.063, "asymmetry": 0.0, "Vzz_axis": "along c", "isotope": "7Li", "quadrupole_coupling_size_MHz": 0.061, "highest_NQR_line_MHz": 0.031}, "Tl": {"Vzz_1e21_V_per_m2": -5.2, "asymmetry": 0.0}, "Zr": {"Vzz_1e21_V_per_m2": 1.92, "asymmetry": 0.0, "isotope": "91Zr", "quadrupole_coupling_size_MHz": 8.16, "highest_NQR_line_MHz": 2.45}, "F": {"Vzz_1e21_V_per_m2": 2.11, "asymmetry": 0.35}}}, "structure": {"cell": {"a": 5.414, "c": 12.08}, "sites": [["Li", "2c", "1/3", "2/3", 0.25], ["Tl", "2b", 0, 0, 0], ["Zr", "2d", "2/3", "1/3", 0.25], ["F", "12i", 0.0032, 0.3847, 0.6567]], "relaxed_in": "r²SCAN", "starting_structure": "a calculated one from the Alexandria database"}, "ground_state": {"method": "r²SCAN", "program": "dft", "energy_above_hull_meV_per_atom": 44, "magnetic_order": "none"}, "run_times": {"this_property": ["r²SCAN single point with electric field gradients (18 atoms, 147 k-points): 17 s on 4 vCPUs (Intel Xeon)."]}}